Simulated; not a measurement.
{"formula": "YNi2Sn3", "space_group": "I4/mmm", "property": "electric field gradients and quadrupole couplings", "method": {"name": "r²SCAN", "program": "our DFT code", "known_error": "In our tests on 74 crystals, 83 quadrupole couplings of various elements lay typically 10% from the measured ones, and within 25% four times in five, though small ones can be far off."}, "notes": ["The gradients are for atoms at rest. Vzz is the tensor's principal value of largest size. A coupling is the size of eQVzz/h, for the isotope's tabulated quadrupole moment Q (Stone, IAEA, INDC(NDS)-0833, 2021). A site's number counts its element's sites in the structure's order.", "Spin–orbit coupling is left out, which can move the gradients at and beside Sn. In our tests it moved some heavy elements' by next to nothing, and Bi's in Bi₂Se₃ by over half."], "caution": "Some of these results are doubtful; see the notes after them.", "values": {"sites": {"Y": {"Vzz_1e21_V_per_m2": 0.58, "asymmetry": 0.0}, "Ni1": {"Vzz_1e21_V_per_m2": -0.29, "asymmetry": 0.0, "Vzz_axis": "along c", "isotope": "61Ni", "quadrupole_coupling_size_MHz": 1.13, "highest_NQR_line_MHz": 0.563}, "Ni2": {"Vzz_1e21_V_per_m2": -2.63, "asymmetry": 0.0, "Vzz_axis": "along c (towards a neighbouring Sn)", "isotope": "61Ni", "quadrupole_coupling_size_MHz": 10.3, "highest_NQR_line_MHz": 5.15}, "Sn1": {"Vzz_1e21_V_per_m2": null}, "Sn2": {"Vzz_1e21_V_per_m2": 15.6, "asymmetry": 0.26}}}, "structure": {"cell": {"a": 4.39, "c": 25.575}, "sites": [["Y", "4e", 0, 0, 0.1606], ["Ni", "4d", 0, 0.5, 0.25], ["Ni", "4e", 0, 0, 0.3964], ["Sn", "4e", 0, 0, 0.2999], ["Sn", "8g", 0, 0.5, 0.0566]], "relaxed_in": "r²SCAN", "starting_structure": "a guess, made by putting other elements into a structure that a learned potential had relaxed, and scaling its cell"}, "ground_state": {"method": "r²SCAN", "program": "our DFT code", "energy_above_hull_meV_per_atom": 31, "magnetic_order": "none"}, "notes_on_the_results": {"notes": ["In 10²¹ V/m², Vzz comes out as −0.22 (asymmetry 0.00) at Sn1. That isn't given as a value, since it changes much with the k-points.", "At Ni1, a coarser mesh of k-points changes the gradient by 8%.", "By Löwdin's projections, Ni1's d orbitals hold 8.96 electrons, and dxy + dx²−y² − (dxz + dyz)/2 − dz² is 0.00, with z along the axis of Vzz; Ni2's d orbitals hold 8.98 electrons, and dxy + dx²−y² − (dxz + dyz)/2 − dz² is −0.07, with z along the axis of Vzz. These counts move charge from anions to cations, so they compare only between sites with like neighbours, and to about 0.03 electron. A positive imbalance makes Vzz more positive, but uneven p orbitals, which aren't counted, often outweigh it.", "The gradient at Ni1 and Ni2 is less sure than the known error says. In our repeats of gradients over 0.3 × 10²¹ V/m² that passed our other checks, our DFT code's and VASP's sizes differed by over a quarter at 17 of 48 sites of Ni and 12 of 44 of Ir, against 4% of all others.", "At Y and Sn2, a coarser mesh of k-points may change the gradient by up to a quarter, or by 0.04 × 10²¹ V/m² where it is small."]}, "run_times": {"this_property": ["Our DFT code, r²SCAN single point with electric field gradients (12 atoms, 800 k-points): 22 s on 16 vCPUs (Intel Xeon).", "Our DFT code, r²SCAN single point with electric field gradients (12 atoms, 400 k-points): 55 s on 4 vCPUs (Intel Xeon).", "Our DFT code, r²SCAN single point (12 atoms, 400 k-points): 76 s on 4 vCPUs (Intel Xeon).", "Together these used 15 vCPU-minutes."]}}